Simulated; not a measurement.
{"formula": "YbMgH4", "space_group": "Cmc2_1", "property": "refractive index and optical absorption", "method": {"name": "r²SCAN by independent particles, moved to HSE06's gap, without excitons, local fields, phonons or spin–orbit coupling", "program": "dft", "known_error": "We have no test on compounds of ytterbium, and in our tests on 54 other crystals with direct gaps over 1.2 eV, it missed the refractive index measured below the gap by 3% on average."}, "notes": ["The onsets share the error of HSE06's gap. In our tests on two compounds of divalent ytterbium, HSE06's gap without spin–orbit coupling was 0.3 and 0.85 eV narrower than the measured one.", "HSE06 puts ytterbium's filled 4f levels too high, so a gap that starts from them is too narrow, and far too narrow with the coupling.", "Coordinates of k are in the reciprocal axes of the conventional cell.", "The remaining notes are on the crystal's structure and ground state.", "r²SCAN binds trivalent Yb too weakly, by about 0.6 eV for each Yb atom beyond its usual error, and divalent YbCl₂ by 0.4, in our tests against measurement.", "r²SCAN puts ytterbium's filled 4f states too high, so the real gap may be much wider than r²SCAN's.", "With spin–orbit coupling a gap in r²SCAN is usually too narrow, so it needn't be nearer the real one than the gap without."], "caution": "Some of these results are doubtful; see the notes after them.", "values": {"refractive_index_at_long_wavelengths": 2.43, "electronic_permittivity": 5.88, "refractive_index_at_589_nm": 3.57, "refractive_index_at_589_nm_by_polarisation": {"along a": 3.77, "along b": 3.42, "along c": 3.53}, "birefringence_at_long_wavelengths": 0.046, "birefringence_at_589_nm": 0.356, "abbe_number": null, "onset_of_direct_absorption_at_1_per_μm_eV": 2.06, "onset_above_band_gap_eV": 0.31, "onset_of_direct_absorption_at_10_per_μm_eV": 2.14, "direct_absorption_at_589_nm_per_μm": 6.8, "efficiency_of_an_ideal_solar_cell_0.5_μm_thick_by_direct_absorption_percent": 17.6}, "structure": {"cell": {"a": 3.661, "b": 13.079, "c": 5.325}, "sites": [["Yb", "4a", 0, 0.1638, 0], ["Mg", "4a", 0, 0.4176, 0.0596], ["H", "4a", 0, 0.0787, 0.6259], ["H", "4a", 0, 0.2944, 0.2677], ["H", "4a", 0, 0.3265, 0.7772], ["H", "4a", 0, 0.4482, 0.4356]], "relaxed_in": "r²SCAN", "starting_structure": "a calculated one from the Alexandria database"}, "ground_state": {"method": "r²SCAN", "program": "dft", "energy_above_hull_meV_per_atom": 38, "magnetic_order": "none"}, "notes_on_the_results": {"notes": ["The shift to HSE06's gap, of 1.61 eV, is probably set by d or f levels. It would then be false for the other transitions, and this spectrum far from the real one.", "Every transition is moved up by 1.61 eV, which makes the least direct gap 2.06 eV, as in HSE06. The band gap in HSE06 is 1.74 eV, and without phonons nothing is absorbed between the two.", "The transition across r²SCAN's least direct gap, at a point near k = (0.29, 0, 0), is weak: its Kane energy 2|p|²/m is 0.09 eV, as a mean over polarisations (0.12 along a, 0.06 along b and 0.10 along c). That is summed over the 2 transitions within about 0.03 eV of the lowest. No transition at that point up to 3.0 eV higher has a mean Kane energy of 1 eV. But absorption is strong just above that gap, so the transition across the least direct gap doesn't describe the edge.", "Up to 9 eV, the mean ε₂, smoothed by 0.1 eV, has peaks of 7.8 at 2.4 eV, 2.5 at 4.1 eV and 5.9 at 7.8 eV.", "Light of 589 nm lies above the direct gap, so the index there is the real part of a complex one, which we haven't tested and which can change fast with the wavelength. The mean index doesn't rise from 656 nm to 486, where it is 2.95 and 2.52, so it has no Abbe number.", "The mean indices, the absorption, its onsets and the efficiency are from n and k averaged over the three principal polarisations, whose permittivities are the eigenvalues of the complex tensor. The electronic permittivity is the mean of those eigenvalues in the static limit, and so needn't be the mean index squared. At 589 nm the three polarisations have indices of 3.42, 3.53 and 3.77, and coefficients 4πk/λ of 4.8, 6.4 and 9.0 per μm. Where the polarisations differ much, a real film or powder can be far from their mean, depending on its grains' size and orientation.", "Sunlight (AM1.5G) offers 21.3 mA/cm² above the band gap of 1.74 eV, of which a film 500 nm thick on a mirror, with no reflection at its front, absorbs 13.3 by direct transitions. With only the radiative loss of a perfect absorber with that gap, a film's efficiency would be 17.6%. With so indirect a gap a real film also absorbs with a phonon's help, as silicon does, and could be far more efficient. That is as uncertain as the absorption near the edge.", "The shift exceeds the gap that it corrects, so the strength of the absorption near the edge is uncertain. r²SCAN misplaces the f levels of Yb, so the transitions from or to them are unreliable.", "Spin–orbit coupling, which is left out, narrows the least direct gap by 0.59 eV, and may move the onsets by as much. The absorption at 589 nm could then be much stronger. A solar cell's efficiency could be far from this one."]}, "run_times": {"this_property": ["HSE06 single point with band energies (12 atoms, 144 k-points, bands at 6 k-points): 2.1 min on 16 vCPUs (Intel Xeon).", "r²SCAN single point with independent-particle optics (12 atoms, 240 k-points, 120-point k-mesh for the optics, 79 bands, k·p interpolation between the k-points): 29 s on 4 vCPUs (AMD EPYC).", "r²SCAN single point with independent-particle optics (12 atoms, 240 k-points, 1 k-point for the optics, 25 empty bands): 21 s on 4 vCPUs (AMD EPYC).", "Together these used 38 vCPU-minutes."]}}